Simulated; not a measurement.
{"formula": "CaMn2C2", "space_group": "Fddd", "property": "relaxed structure and formation energy", "method": {"name": "r²SCAN", "program": "dft", "known_error": "On magnetic metals in our tests, it missed measured formation enthalpies by 0.08 eV per atom and volumes by 2% on average. Its competing phases and elements may have used one too. Put on one zero, their energies agreed within 0.13 meV per atom in nine of ten, but about one magnetic run in fifty ended in another state."}, "notes": ["A learned potential took the relaxation's first steps, and DFT finished it. No distortion of lower symmetry was looked for, except any that an order of spins or orbitals brings, so the crystal may be unstable against one.", "The hull is built from a list of measured and predicted phases of these elements, in the same method. Most of those were relaxed by a learned potential and then loosely by DFT, which in a few left the potential's cell as it was.", "In our tests the cohesive energies of 22 transition metals missed by 0.4 eV per atom on average, and a compound carries its elements' errors in proportion.", "The states at the Fermi level are averaged over about 0.1 eV.", "Our list of phases has no other structure of this formula, so none was compared.", "r²SCAN can give a metal moments that are too large, or that the real one lacks, and can choose the wrong order."], "values": {"formation_energy_eV_per_atom": -0.107, "energy_above_hull_meV_per_atom": 71, "cohesive_energy_eV_per_atom": 4.86, "band_gap_eV": 0.0, "states_at_fermi_level_per_eV_per_atom": 0.48, "unenhanced_sommerfeld_coefficient_mJ_per_K2_per_mol_of_atoms": 1.12, "density_g_per_cm3": 4.76, "volume_Å3_per_atom": 12.13, "magnetic_order": "antiferromagnetic", "kind_of_order_is_decided_in_this_method": true, "net_moment_μB_per_formula_unit": 0.0, "dimensions_of_bonding": 3, "is_polar": false, "nearest_neighbours_Å": {"Mn–C": 1.95, "Ca–C": 2.69}, "neighbours": {"Ca": "6 C (2 at 2.69 and 4 at 2.82 Å) and 10 Mn (4 at 2.85, 4 at 3.29 and 2 at 3.39 Å)", "Mn": "4 C (2 at 1.95 and 2 at 2.03 Å), 3 Mn (1 at 2.46 and 2 at 2.64 Å) and 5 Ca (2 at 2.85, 2 at 3.29 and 1 at 3.39 Å) [MnC₄ tetrahedron, angles 97 to 124°]", "C": "4 Mn (2 at 1.95 and 2 at 2.03 Å) and 3 Ca (1 at 2.69 and 2 at 2.82 Å)"}, "shortest_distances_of_other_pairs_Å": {"Ca–Ca": 3.51}, "lowest_mixture_of_other_formulas": [{"formula": "Ca2C3", "space_group": "C2/m", "share_of_atoms": 0.5, "formation_energy_eV_per_atom": -0.28, "structure_is_from": "our own calculations"}, {"formula": "Mn4C", "space_group": "Pm-3m", "share_of_atoms": 0.5, "formation_energy_eV_per_atom": -0.076, "structure_is_from": "our own calculations"}], "energy_above_that_mixture_meV_per_atom": 71}, "structure": {"origin_choice": 2, "cell": {"a": 6.111, "b": 8.591, "c": 9.243}, "sites": [["Ca", "8a", 0.125, 0.125, 0.125], ["Mn", "16g", 0.125, 0.125, 0.4917], ["C", "16f", 0.125, 0.4376, 0.125]], "relaxed_in": "r²SCAN", "before_relaxation": {"source": "a calculated one, made by putting other elements into a structure from the Materials Project or the Crystallography Open Database and relaxing it with the learned potential PET-OMat", "space_group": "Fddd", "origin_choice": 2, "cell": {"a": 6.052, "b": 8.411, "c": 9.165}, "sites": [["Ca", "8a", 0.125, 0.125, 0.125], ["Mn", "16g", 0.125, 0.125, 0.492], ["C", "16f", 0.125, 0.4381, 0.125]]}}, "notes_on_the_results": {"notes": ["Through its 6 C, Ca shares edges with 4 Ca and 6 Mn, and corners with 4 Ca (Ca–C–Ca 158°) and 12 Mn. Through its 4 C, Mn shares edges with 3 Ca and 3 Mn, and corners with 6 Ca and 6 Mn (Mn–C–Mn 124 to 148°).", "The formation energy is relative to fcc Ca, antiferromagnetic δ-Mn (lower in r²SCAN than its usual form) and graphite.", "The relaxed crystal is itself among the listed phases, one from Alexandria."]}, "run_times": {"relaxation_and_ground_state": ["The learned potential PET-OMat, first guess at the structure, which DFT may not use (10 atoms): 8 s on 4 vCPUs (AMD EPYC).", "r²SCAN single point, 19 runs: from 5 s (10 atoms, 72 k-points, spin-polarised) to 78 s (20 atoms, 256 k-points, spin-polarised, light settings) on 4 vCPUs, summing to 6.8 min.", "r²SCAN single point, 8 runs (spin-polarised, light settings): from 8 s (10 atoms, 8×8×8 k-mesh) to 42 s (20 atoms, 256 k-points) on 16 vCPUs, summing to 2.1 min.", "r²SCAN single point, 2 runs (20 atoms, 256 k-points, spin-polarised, light settings): 3 s each on one H100 GPU.", "r²SCAN relaxation, 4 runs (10 atoms, spin-polarised): from 24 s to 98 s (both of those: 7×7×7 k-mesh, 7 steps) on 4 vCPUs, summing to 3.6 min.", "r²SCAN relaxation (20 atoms, 180 k-points, spin-polarised, 8 steps): 25 s on 16 vCPUs (AMD EPYC).", "r²SCAN single point (10 atoms, 8×8×8 k-mesh, spin-polarised, light settings): 3.8 min on 16 vCPUs (Intel Xeon).", "r²SCAN single point with band energies (10 atoms, 720 k-points, bands at 367 k-points, spin-polarised): 39 s on 16 vCPUs (Intel Xeon).", "Together these used 2.6 vCPU-hours and 7 s of an H100."]}}